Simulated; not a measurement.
{"molecule": "P(NEtMe)2(OH)", "what": "The cross section and rate for the ionisation of bis(ethylmethylamino)(hydroxy)phosphine by electrons, with its polarisability, in the gas", "formula": "C6H17N2OP", "ligands": {"NEtMe": "ethylmethylamido", "OH": "hydroxo"}, "about": "Each species is calculated as one molecule in vacuum, in its lowest form found. Molecules are chosen to fill series, and some have never been made.", "series": ["The ions of M(NEtMe)2(OH), in the gas", "The ions of P(OH)X2, in the gas"], "method": {"structure": "The lowest form found of the neutral, a singlet, from starts that the learned potential OrbMol-v2 proposed. It was relaxed in ωB97X-D3(BJ), in PySCF.", "cross_section": "The binary-encounter-Bethe (BEB) model of Kim and Rudd (Phys. Rev. A 50, 3954), a formula with no fitted constant, on the binding and kinetic energies of Hartree–Fock orbitals from PySCF 2.15.1. Those are in def2-TZVP. The level with the largest share (83%) of the orbital that ωB97X-D3(BJ)'s ion lacks is moved to ωB97M-V's vertical ionisation energy, as is any that lies above that, and the others keep Hartree–Fock's energies, which are often too deep. The rates depend strongly on those levels, so they're rougher than the peak. It's the total over all the ions that a collision gives, but leaves out excitation followed by autoionisation. Orbitals of like energies are listed together. Atoms beyond Ne have that basis uncontracted, and SBKJC core potentials, after Huo and Kim (Chem. Phys. Lett. 319, 576). Ionisation from those cores is left out.", "on_G₀W₀'s_levels": "The same sum, on ωB97X-D3(BJ)'s orbitals in that basis, with their binding energies from PySCF's G₀W₀ (density-fitted, by analytic continuation), and with no level moved. Each estimates a band of the photoelectron spectrum, without spin–orbit coupling, though beyond about 20 eV a real band often breaks up into satellites. Levels that DFT puts deeper than 40 eV only keep DFT's energies, and are marked so. A level's make-up is Löwdin's, in the free atoms' orbitals.", "dipole_and_polarisability": "ωB97M-V without its VV10 term, in PySCF, with all electrons in x2c-TZVPPall and diffuse functions. The polarisability is the electronic part alone, from the dipole in small static fields."}, "checks_against_measurements": ["On 13 measured peak cross sections of main-group molecules (etchants, CO2 and halides of Si, Ga, Ge and Sn), BEB on Hartree–Fock's levels is off by a mean of 1.54 Å² (20.6%), and it misses the limits that were set beforehand (20% in values, 50% in their differences, and 85% of those with the right sign). Its mean signed error is -9.8%, and its largest is 3.71 Å². Its differences between related molecules are 38% off, and 10 of the 11 that are clearly not zero have the right sign. On those 13, BEB on G₀W₀'s levels is off by 22.7%, and misses the limits too. On 7 more (alcohols, oxides of nitrogen and C2H2), which are too few to judge, the two are off by 12.5% and 20.6%, or 16.1% and 19.5% with a rough value for SiMe4.", "The rates, and the cross sections away from the peak, aren't checked.", "On 240 measured photoelectron bands up to 20 eV, of 50 small closed-shell molecules with no metal (matched in order), G₀W₀ is off by a mean of 0.24 eV (1.6%) and at most 1.0 eV, which passes the limit of 3% that was set beforehand. On 58 measured first bands of closed shells, many with heavy atoms, G₀W₀ is off by a mean of 0.15 eV (1.3%) and at most 0.5 eV, which passes the limit of 3% that was set beforehand. Radicals' aren't checked.", "On 16 measured polarisabilities (of hydrides, halides, three metallocenes and OsO4), ωB97M-V is off by a mean of 0.31 Å³ (3.6%), which passes the limit of 6% that was set beforehand, as do its trends. It had no case like this one, so this counts as unchecked."], "vertical_ionisation_energy_eV": {"ωB97M-V": 7.86, "PBE0-D3(BJ)": 7.52, "r²SCAN-D4": 7.3, "B2GP-PLYP-D3(BJ)": 7.79}, "Hartree–Fock_orbitals_[binding_eV,kinetic_eV,electrons]": [[9.0, 39.4, 2, "moved to the ionisation energy"], [9.4, 37.5, 2], [10.6, 40.7, 2], [12.9, 35.3, 2], [13.2, 30.9, 2], [13.3, 36.4, 2], [13.6, 37.9, 2], [14.0, 31.5, 2], [14.2, 39.5, 4], [14.7, 31.4, 4], [15.4, 35.6, 2], [15.6, 31.9, 2], [16.0, 33.4, 2], [16.4, 32.3, 2], [16.6, 36.2, 2], [17.1, 30.5, 4], [17.9, 31.5, 2], [18.7, 36.6, 2], [20.3, 38.1, 2], [22.0, 36.6, 2], [23.1, 34.6, 2], [24.6, 37.3, 2], [25.4, 33.7, 2], [27.4, 37.0, 4], [32.9, 46.7, 4], [36.9, 66.5, 2], [305.8, 435.9, 12], [422.8, 601.8, 4], [559.4, 794.4, 2]], "BEB_cross_section_Å²": {"8 eV": 0.0277, "10 eV": 0.524, "12 eV": 1.33, "15 eV": 3.1, "20 eV": 8.13, "30 eV": 16.2, "50 eV": 23.3, "70 eV": 25.0, "100 eV": 24.6, "200 eV": 19.7, "500 eV": 11.6, "1000 eV": 7.07}, "its_peak": {"eV": 78, "Å²": 25.1}, "BEB_rate_coefficient_for_Maxwellian_electrons_m³_per_s": {"kT = 2 eV": {"value": 7.6e-16, "with_the_methods'_highest_and_lowest_ionisation_energies": [7.6e-16, 9.6e-16]}, "kT = 3 eV": {"value": 5.1e-15, "with_the_methods'_highest_and_lowest_ionisation_energies": [5.1e-15, 5.8e-15]}, "kT = 5 eV": {"value": 3.1e-14, "with_the_methods'_highest_and_lowest_ionisation_energies": [3.1e-14, 3.3e-14]}, "kT = 10 eV": {"value": 1.6e-13, "with_the_methods'_highest_and_lowest_ionisation_energies": [1.6e-13, 1.7e-13]}}, "on_G₀W₀'s_levels": {"G₀W₀_levels_[binding_eV,kinetic_eV,electrons,make-up]": [[8.1, 46.0, 2, "70% N 2p"], [8.7, 36.4, 2, "37% P 3p"], [9.5, 41.9, 2, "55% N 2p"], [11.9, 43.9, 2, "29% C 2p, 28% O 2p"], [12.4, 35.3, 4, "44% C 2p, 37% H 1s"], [12.7, 40.3, 4, "37% C 2p, 22% H 1s"], [13.2, 32.5, 4, "58% C 2p, 30% H 1s"], [13.8, 32.1, 4, "59% C 2p, 30% H 1s"], [14.2, 36.4, 2, "42% C 2p, 23% H 1s"], [14.5, 31.9, 2, "50% C 2p, 24% H 1s"], [14.9, 33.1, 4, "50% C 2p, 20% H 1s"], [15.2, 33.3, 2, "44% C 2p, 21% H 1s"], [15.8, 30.5, 4, "48% C 2p, 20% H 1s"], [16.4, 32.0, 2, "41% C 2p, 20% H 1s"], [17.0, 36.1, 2, "27% C 2p, 21% O 2p"], [18.4, 38.8, 2, "26% C 2p, 26% H 1s"], [19.6, 37.5, 2, "29% H 1s, 25% C 2s"], [20.7, 35.8, 2, "25% C 2s, 23% H 1s"], [21.8, 38.3, 2, "38% C 2s, 30% H 1s"], [22.4, 33.9, 2, "32% C 2s, 25% H 1s"], [24.0, 38.1, 4, "52% C 2s, 26% H 1s"], [27.9, 47.7, 4, "43% N 2s, 24% C 2s"], [31.5, 65.1, 2, "64% O 2s"], [279.8, 435.5, 12, "99% C 1s", "DFT's"], [391.8, 601.3, 4, "100% N 1s", "DFT's"], [522.9, 793.8, 2, "100% O 1s", "DFT's"]], "BEB_cross_section_Å²": {"10 eV": 0.615, "12 eV": 1.56, "15 eV": 4.13, "20 eV": 10.3, "30 eV": 19.3, "50 eV": 26.9, "70 eV": 28.5, "100 eV": 27.7, "200 eV": 22.0, "500 eV": 12.9, "1000 eV": 7.79}, "its_peak": {"eV": 74, "Å²": 28.5}, "BEB_rate_coefficient_for_Maxwellian_electrons_m³_per_s": {"kT = 2 eV": 9.1e-16, "kT = 3 eV": 6.4e-15, "kT = 5 eV": 3.9e-14, "kT = 10 eV": 2e-13}, "agreement": "Its first level, at 8.08 eV, is 3% above ωB97M-V's vertical ionisation energy. Its peak is 13% above that on Hartree–Fock's levels, and its rate at kT = 3 eV is 25% above theirs."}, "in_ωB97M-V": {"dipole_moment_D": 1.62, "mean_polarisability_Å³": 18.2}, "atoms_in_ωB97X-D3(BJ)_Å": "P 0.000 0.000 0.000; C -2.192 1.678 -2.191; C -1.413 0.361 -2.231; N -1.346 -0.339 -0.957; C -2.584 -0.943 -0.500; H -2.210 2.152 -3.186; H -1.727 2.383 -1.484; H -3.236 1.521 -1.877; H -1.861 -0.317 -2.980; H -0.379 0.557 -2.561; H -2.389 -1.564 0.382; H -2.990 -1.598 -1.292; H -3.362 -0.201 -0.242; C 0.809 3.124 2.178; C 0.155 2.520 0.937; N -0.383 1.184 1.163; C -1.624 1.138 1.916; H 1.638 2.487 2.524; H 0.093 3.229 3.008; H 1.209 4.126 1.957; H 0.901 2.447 0.129; H -0.642 3.197 0.569; H -2.451 1.643 1.380; H -1.911 0.093 2.096; H -1.509 1.625 2.898; O -0.151 -1.346 0.955; H 0.499 -1.300 1.666", "run_times": ["ωB97X-D3(BJ) relaxations of a neutral species, with its vibrations, and its single points in four functionals and with spin–orbit coupling, and its ions at that structure, its Hartree–Fock orbitals and its dipole in small fields, in PySCF (27 atoms): 1,038 s on 16 vCPUs (Intel Xeon).", "ωB97X-D3(BJ) single points of a neutral and its cation, with the neutral's Hartree–Fock orbitals and G0W0 levels, in PySCF (27 atoms): 160 s on 16 vCPUs (AMD EPYC)."]}